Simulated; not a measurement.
{"formula": "HgCd3Se4", "space_group": "Pmn2_1", "property": "point defect", "of": {"defect": "interstitial Cd"}, "method": {"name": "r²SCAN+rVV10 supercell at one k-point, searched from several starting structures in PBEsol, corrected for its size, and set against HSE06's band edges", "program": "VASP 6.6.1, with our DFT code for the band edges and the permittivity, and pydefect 0.10.1 for the correction"}, "notes": ["Charges from +2 to 0 were calculated, in a supercell of 48 atoms whose images lie 10.3 Å apart. There, at one mean-value k-point, away from Γ, VASP relaxed seven defect structures with PBEsol, and then, with r²SCAN+rVV10, the best at each charge that the defect held. A relaxation stops, often at its first step in the second functional, once it is predicted to gain under 4 meV more in the first or 8 meV in the second, and that gain is counted. One that runs out of steps may have up to 50 meV left. The size correction (after Kumagai and Oba) uses a static permittivity of 11.6 to 12.4 by axis.", "Only its likeliest places were calculated, so a lower one may have been missed. Only the nearest neighbours are listed, so longer bonds may be left out.", "The remaining notes are on the crystal's structure and ground state.", "Without spin–orbit coupling, a narrow gap in r²SCAN+rVV10 of a compound of Sb, Te, Hg or Tl can be too wide as well as too narrow.", "With spin–orbit coupling a gap in r²SCAN+rVV10 is usually too narrow, so it needn't be nearer the real one than the gap without."], "caution": "Some of these results are doubtful; see the notes after them.", "structure": {"cell": {"a": 8.643, "b": 7.488, "c": 7.061}, "sites": [["Hg", "2a", 0, 0.1661, 0], ["Cd", "2a", 0, 0.8335, 0.5008], ["Cd", "4b", 0.25, 0.6665, 0.0006], ["Se", "2a", 0, 0.1665, 0.6222], ["Se", "2a", 0, 0.8311, 0.1261], ["Se", "4b", 0.2485, 0.6658, 0.626]], "relaxed_in": "r²SCAN+rVV10", "starting_structure": "a calculated one from the Alexandria database"}, "values": {"host_band_gap_eV": 1.14, "stable_charges": [2, 1, 0], "further_charges_may_be_stable": true, "transition_levels": [{"charges": "+2/+1", "above_valence_band_eV": 1.1, "below_conduction_band_eV": 0.03, "kind": "shallow donor"}, {"charges": "+1/0", "above_valence_band_eV": 1.13, "below_conduction_band_eV": 0.01, "kind": "shallow donor"}], "formation_energy_with_fermi_level_at_valence_band_top_eV": {"+2": -0.07, "+1": 1.03, "0": 2.16}, "formation_energy_with_fermi_level_in_mid_gap_eV": 1.07, "growth_for_these_energies": {"favours_the_defect": "most", "chemical_potentials_from_elements_at_0_K_eV": {"Cd": -0.95}, "in_equilibrium_with": ["the phases into which the crystal would decompose, in its place", "elemental Hg", "solid CdSe from the Materials Project", "solid HgSe from the Materials Project"]}, "opposite_growth": {"chemical_potentials_from_elements_at_0_K_eV": {"Cd": -1.45}, "in_equilibrium_with": ["the phases into which the crystal would decompose, in its place", "elemental Se", "solid CdSe from the Materials Project"], "adds_to_formation_energy_eV": 0.51}}, "ground_state": {"method": "r²SCAN+rVV10", "program": "our DFT code", "energy_above_hull_meV_per_atom": 11, "magnetic_order": "none"}, "notes_on_the_results": {"notes": ["Aligned by the mean electrostatic potential, HSE06's valence-band top lies 0.26 eV below r²SCAN+rVV10's, and its conduction-band bottom 0.26 eV above r²SCAN+rVV10's, whose gap is 0.62 eV with the supercell's settings. These values leave out spin–orbit coupling, which narrows the ground state's gap by 0.11 eV. Unless it is said below, a deep level stays put while those edges move, so its depth changes by that edge's shift.", "The level (+2/+1) is shallow: no deeper state of its electron was found by a search that began in PBEsol, and a hydrogen-like model with a calculated band mass of 0.088 free-electron masses binds it by roughly 0.034 eV. The level (+1/0) is shallow: no deeper state of its electron was found by a search that began in PBEsol, and a hydrogen-like model with a calculated band mass of 0.088 free-electron masses binds it by under 0.01 eV.", "At a charge of +2, it has 6 Se at 2.75 to 3.24 Å and 3 Cd at 3.09 Å.", "These energies put the crystal 11 meV per atom above its competing phases of other formulas, which is within the functional's error, so it is taken as level with them, which narrows the chemical potentials' range or fixes them. From its element at 0 K, whatever else that would form, it costs 0.95 eV less.", "No run was made at a negative charge, since the search stops where PBEsol shows no level of the defect's own for more electrons, so such a state isn't ruled out.", "With the Fermi level less than 0.04 eV above the valence-band top its energy is below zero, so it would form until it had pushed the Fermi level back.", "Another form of this crystal is 1 meV per atom lower, so this one may be unstable to a distortion that this supercell can't hold.", "The remaining notes are on the crystal's structure and ground state.", "The ground state's band edges weren't searched for again with spin–orbit coupling, so its gap with that may be too wide."], "on_the_method": {"known_error": "This sort of defect wasn't checked systematically, but donors' levels deeper than 0.1 eV were 0.4 eV from measured ones on average, and anion vacancies' 0.6 eV; formation energies were 0.5 eV off for Schottky and Frenkel pairs, nearly all in halides, and a like calculation of neutral oxygen vacancies was 0.8 eV off."}}, "run_times": {"this_property": ["Our DFT code, r²SCAN single point, 2 runs (16 atoms): 14 s (24 k-points) and 29 s (96 k-points) on 4 vCPUs (AMD EPYC).", "Our DFT code, r²SCAN single point with band energies (16 atoms, 54 k-points, bands at 90 k-points): 44 s on 16 vCPUs (AMD EPYC).", "Our DFT code, r²SCAN single point with band energies (16 atoms, 54 k-points, bands at 4 k-points): 20 s on 4 vCPUs (AMD EPYC).", "Our DFT code, HSE06 single point (16 atoms, 36 k-points): 2.6 min on 32 vCPUs (AMD EPYC).", "Our DFT code, r²SCAN single point with band energies (16 atoms, 54 k-points, bands at 4 k-points): 40 s on 4 vCPUs (AMD EPYC).", "Our DFT code, r²SCAN DFPT Γ-point phonons, permittivity and Born charges with their ground state (16 atoms, 96 k-points, further k-points of its own for the field's response): 5.3 min on 16 vCPUs (AMD EPYC).", "pydefect, finite-size charge corrections, 7 runs: 2 to 3 s each on 4 vCPUs (AMD EPYC), summing to 16 s.", "Its runs, timed or not, include those on the perfect crystal, and any on an element, but not those behind its hull of competing phases."]}}